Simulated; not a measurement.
{"step": "Ta(CH3O)2(NH2)* → Ta(CH3O)2(NH)* + H*", "face": "ε-TaN(10-11)", "about": "Part of a network of reactions for the thermal atomic layer deposition of TaN on itself. The slab was cut from the crystal at rev-vdW-DF2's lattice (a = 5.210, c = 2.913 Å), and is 9.2 Å thick, with its lowest 58% of atoms held and N outermost. In rev-vdW-DF2 it had the lowest surface energy of 12 endings with the film's own formula, of 4 low-index faces that aren't polar, each in its smallest cell. In rev-vdW-DF2's tests of this slab with Cl, CO and an adatom, a finer k-mesh than the energies' moved an energy of adsorption by up to 0.02 eV (0.7%), a wider cell (where the site was the same) by 0.006 eV (0.3%), and more held layers by 0.03 eV (1.1%), where the percentages are of those energies' mean size. Vibrations are taken on a rigid slab, so by the reduced mass the stretch of a bond to one of its N, other than H's, can be a quarter or more too low. The film is taken to be this form of the crystal, though it may grow in another, or be amorphous.", "method": "Plane-wave PAW DFT in our DFT code. rev-vdW-DF2 made the structures and vibrations, from starts that learned potentials proposed, and r²SCAN+rVV10, optB88-vdW and RPBE are single points on those structures. optB88-vdW is close kin to rev-vdW-DF2, so their agreement shows little, and RPBE has no dispersion, so it binds large fragments too weakly. A star marks what is adsorbed. Each fragment is alone in its cell on a clean face, where a film that grows is crowded and rough. Energies are electronic, with no zero-point energy unless they say so. The slab is Ta48N48, with its lowest 56 atoms held, in a cell of 1.12 nm² by 27.5 Å, with a dipole correction. Its k-mesh is 2×2 shifted for structures and 3×3 shifted for energies, which are extrapolated from a Gaussian smearing of 0.2 eV. Each energy had a search for lower electronic states. rev-vdW-DF2's also tested for a magnet, and the other methods have spin only where it found one. Wavenumbers are with the slab held still, so by the reduced mass the stretch of a bond to one of its atoms is too low, by up to about half where that atom is much the lighter. Reactants and products are each at their lowest found, and apart, from runs that aren't among those timed here. Atoms count as bonded within 1.22 times the sum of their covalent radii plus 0.1 Å, and hollows of different stacking aren't told apart.", "search": "The learned potential PET-MAD began 18 scans and 40 guesses with the bonds half made, and refined the lowest, which it also tried at 24 other places. Another learned potential climbed from 32 copies of the lowest tops. DFT tried 3 of the lowest paths, and a lower one may exist. Moves between sites and conformers are taken to be faster than the step. One calculator jumped between all these structures, which is the likely cause of any warning on its trajectory's energy.", "known_errors": ["Against 15 barriers of small molecules on Ru, Rh, Ir and NiAl, derived from measurements (three are those of functionals that match molecular beams, one of them RPBE), the mean absolute error was 0.41 eV (46% of the mean size) in rev-vdW-DF2, 0.50 (55%) in r²SCAN+rVV10, 0.35 (39%) in optB88-vdW and 0.16 (18%) in RPBE. On average rev-vdW-DF2 put the 7 from the gas 0.56 eV (77%) too low, the 5 splittings on the surface 0.29 eV (31%) too low and the 3 recombinations 0.28 eV (22%) too high. In rev-vdW-DF2, 29 differences between them of over 0.2 eV (0.87 on average) were 58% off, and 86% had the right sign. So rev-vdW-DF2 missed our pass mark (0.2 eV and 25%, with differences under 50% off and 85% right in sign). RPBE met it. Trends between faces are barely tested. No measured case had a halogen, a precursor or a large ligand, or was on Mo or a silicide.", "In all 26 whole reactions that were checked against tabulated enthalpies (of metal halides, carbonyls and RuO₄), all four methods put the way from the gaseous precursor to the film too far uphill, by a mean 1.6 to 1.9 eV a molecule (47% to 57% of the mean size). Their spread doesn't show this error, and how it's shared among the steps is unknown.", "A random 162 steps were searched again on PET-MAD alone, about three times as hard and from another seed. In rev-vdW-DF2 its top was over 0.1 eV lower (about 14% of a typical barrier) in 24, and that much higher in 11. Only 10 of the lower ones were converged saddles that lead to the products, and those were at most 0.5 eV lower.", "As a test of the program alone, VASP made r²SCAN+rVV10 single points on the same structures for 1099 steps of smaller fragments without spin. Its barriers differed from our DFT code's by a mean 0.004 eV (0.6% of their mean size), and by at most 0.03."], "outcome": "The top is a saddle that was converged on DFT's forces, with a negative curvature along its mode. DFT relaxations from its two sides gave the structures before and after it. Those could stop at 0.05 eV/Å, so either may be a shelf and no true minimum.", "top_above_the_reactants_eV": {"rev-vdW-DF2": 0.59, "r²SCAN+rVV10": 0.66, "optB88-vdW": 0.64, "RPBE": 0.7, "range": "0.11 eV, 17% of their mean size (0.07 eV without RPBE)"}, "reaction_energy_eV": {"rev-vdW-DF2": -1.52, "r²SCAN+rVV10": -1.59, "optB88-vdW": -1.58, "RPBE": -1.42, "range": "0.17 eV, 11% of their mean size (0.07 eV without RPBE)", "signs": "agree"}, "rates": {"about": "By transition-state theory, at kT/h over the highest in free energy of the top and the two sides, with no tunnelling, diffusion or count of equivalent paths. Where two fragments meet, a constant is per site, and is to be multiplied by both coverages. The adsorbate's atoms vibrate harmonically on a rigid slab, with imaginary modes and those under 50 cm⁻¹ raised to that, which understates the entropy of what is loosely bound.", "°C": [200, 300, 400], "forward": {"rev-vdW-DF2_zero_point_change_to_the_top_eV": -0.19, "rev-vdW-DF2_prefactor_over_the_top_at_300_°C_per_s": "4.3e+13", "log10_rate_constant_per_s": {"rev-vdW-DF2": [9.3, 10.1, 10.7], "r²SCAN+rVV10": [8.6, 9.5, 10.2], "optB88-vdW": [8.8, 9.7, 10.3], "RPBE": [8.2, 9.2, 9.9], "range": [1.1, 0.9, 0.8], "range_without_RPBE": [0.7, 0.6, 0.5]}}, "backward": {"rev-vdW-DF2_zero_point_change_to_the_top_eV": -0.05, "rev-vdW-DF2_prefactor_over_the_top_at_300_°C_per_s": "5.2e+13", "log10_rate_constant_per_s": {"rev-vdW-DF2": [-8.2, -4.3, -1.6], "r²SCAN+rVV10": [-9.7, -5.6, -2.6], "optB88-vdW": [-9.5, -5.4, -2.5], "RPBE": [-8.4, -4.5, -1.7], "range": [1.5, 1.3, 1.0], "range_without_RPBE": [1.5, 1.3, 1.0]}}}, "in_rev-vdW-DF2": {"apart": {"Ta(CH3O)2(NH2)*": "Ta to 2 N and 4 Ta; O to 1 Ta; N to 1 Ta", "Ta(CH3O)2(NH)*": "Ta to 1 N and 4 Ta; O to 1 Ta; N to 2 Ta", "H*": "H to 2 Ta"}, "along_the_path": {"before": {"eV_against_the_top_on_the_structures_mesh": -0.38, "parting_N12–H14_Å": 1.04, "bonded": "Ta to 2 N and 4 Ta; O to 1 Ta; N to 2 Ta"}, "top": {"eV_against_the_top_on_the_structures_mesh": 0.0, "parting_N12–H14_Å": 1.32, "bonded": "Ta to 2 N and 4 Ta; O to 1 Ta; N to 2 Ta"}, "after": {"eV_against_the_top_on_the_structures_mesh": -1.53, "parting_N12–H14_Å": 2.5, "bonded": "Ta to 2 N and 4 Ta; O to 1 Ta; N to 2 Ta; H to 1 Ta"}}, "at_the_top": {"bonds_to_the_slab_Å": {"Ta1–N(s)": [2.07, 2.17], "Ta1–Ta(s)": [2.9, 3.02, 3.19, 3.44], "O11–Ta(s)": [2.09], "N12–Ta(s)": [2.18, 2.22]}, "own_bonds_Å": {"Ta1–O6": 1.9, "C2–O6": 1.4, "Ta1–O11": 2.07, "C7–O11": 1.44, "Ta1–N12": 2.35, "Ta1–H14": 1.96, "N12–H14": 1.32}, "bader_charge_e": -0.2, "bader_charges_e": {"Ta1": 1.99, "C2": 0.55, "O6": -1.16, "C7": 0.46, "O11": -1.19, "N12": -1.32}, "work_function_eV": {"clean": 4.28, "with_it": 3.27}, "d_band_centre_of_the_bonded_atoms_when_clean_eV": 0.92, "largest_move_of_a_slab_atom_Å": 0.13, "wavenumbers_cm-1": "1297i 9 44 45 54 93 104 120 150 167 193 217 225 312 389 434 462 473 477 615 794 985 1092 1128 1135 1140 1145 1153 1405 1422 1426 1429 1439 1440 1443 2915 2928 2975 2984 3000 3028 3306", "structure_Å": "Ta1 0.00 0.00 1.13; C2 -0.40 -0.71 4.31; H3 -1.14 -1.51 4.49; H4 -0.67 0.17 4.91; H5 0.59 -1.08 4.64; O6 -0.37 -0.39 2.95; C7 2.53 1.22 2.56; H8 2.05 2.21 2.50; H9 3.61 1.33 2.39; H10 2.33 0.76 3.54; O11 2.00 0.36 1.54; N12 -1.96 1.22 0.67; H13 -2.56 0.82 1.40; H14 -0.84 1.77 1.09; Ta(s) -1.61 0.17 -1.27; Ta(s) 0.39 2.79 -0.84; Ta(s) 0.40 -2.45 -0.87; N(s) 0.43 0.75 -0.85; Ta(s) 2.56 0.12 -0.46; N(s) -1.12 -1.42 0.12; Ta(s) -2.82 2.84 -0.51"}}, "run_times": ["a search for a fragment's poses with the learned potential PET-MAD (110 atoms): 1,420 s on 16 vCPUs (Intel Xeon).", "a search for a step's saddles with the learned potential PET-MAD (110 atoms): 736 s on 16 vCPUs (Intel Xeon).", "rev-vdW-DF2 search for a saddle and its ends in our DFT code, with the learned potential PET-MAD choosing the steps, 2 runs (110 atoms): 1,008 to 2,097 s each on 16 vCPUs (AMD EPYC).", "rev-vdW-DF2 relaxation of a slab in our DFT code (96 atoms): 72 s on 16 vCPUs (AMD EPYC).", "rev-vdW-DF2 single point on a slab in our DFT code, with a search for lower electronic states, 3 runs (96 to 110 atoms): 88 to 674 s each on 16 vCPUs (AMD EPYC, Intel Xeon).", "r²SCAN+rVV10 single point on a slab in our DFT code, with a search for lower electronic states, 2 runs (96 to 110 atoms): 280 to 1,200 s each on 16 vCPUs (AMD EPYC, Intel Xeon).", "optB88-vdW single point on a slab in our DFT code, with a search for lower electronic states, 2 runs (96 to 110 atoms): 127 to 153 s each on 16 vCPUs (AMD EPYC, Intel Xeon).", "RPBE single point on a slab in our DFT code, with a search for lower electronic states, 2 runs (96 to 110 atoms): 89 to 103 s each on 16 vCPUs (AMD EPYC, Intel Xeon).", "searches for saddles and their ends with a learned potential, and not DFT (110 atoms): 24 s on one shared H100.", "rev-vdW-DF2 force constants of an adsorbate by finite differences in our DFT code, 3 runs (110 atoms): 701 to 1,707 s each on 16 vCPUs (AMD EPYC, Intel Xeon)."]}